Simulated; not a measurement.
{"material": "amorphous Sb₄₉Ge₁₃Se₃₈", "family": "selector and phase-change alloys", "design": {"base": "Sb", "second": "Ge", "second_percent": 13, "third": "Se", "third_percent": 38, "fourth": null, "fourth_percent": 0}, "nominal_atomic_percent": {"Ge": 13.0, "Sb": 49.0, "Se": 38.0}, "method": "One cell of this glass, which learned potentials quenched from the melt and DFT then relaxed. One cell's values scatter about the glass's. The melts were cooled under a load, which was chosen to bring six trial glasses near their measured densities. So fast a quench leaves more disorder than a real glass has, and the composition may really crystallise or unmix. VASP then calculated the cells in r²SCAN+rVV10 at one k-point, without spin. A cell counts as relaxed if no force is over 0.15 eV/Å. A learned potential proposes how the ions follow a strain or a field, and directions in which it slides are pinned. That can leave one cell's modulus a fifth too high. The moduli are Voigt's averages, an upper bound. Neighbours are counted within 0.4 Å of the sum of their covalent radii but not across four-membered rings, and their means are over the atoms. The mean bond length averages each kind of bond's median. The formation energy is from the elements' crystals and molecules, whose runs had their own cutoff and k-meshes, with no correction. The electrons' responses are plain r²SCAN's. The spectrum is of independent electrons on a finer mesh, with the empty bands raised by HSE06's shift. Tauc's line is fitted where α is 100,000 to 400,000 per cm. The index is at 1550 nm, from that spectrum alone. The index leaves out the defects' absorption, below the Tauc gap or under 0.25 eV in r²SCAN. A nearly gapless cell's index can be a fifth from the others'.", "check_against_measurements": {"summary": "Against measurements on chalcogenide films and glasses, this method's mean error, and its root-mean-square error in a change, were: density 3% low and 4% (32 cases, and 1 with no value); Young's modulus 14% low and 20% (32 cases); index 7% high and 11% (18 cases); dielectric constant κ 4% high and 24% (8 cases, and 2 with no value); Tauc gap 22% low and 29% (27 cases). Over amorphous materials of all sorts, they were 1% high and 2% for 50 bond lengths, and 1% high and 13% for 53 coordination numbers. Between like materials the Tauc gap did no better than predicting no change. There were too few cases to judge dielectric constant κ. No formation energy or thermal conductivity was compared.", "properties": {"density": {"bar": "met", "least_change_taken_as_resolved": "10%"}, "Young's modulus": {"bar": "missed, with an error in a change of 20%, against a bar of 13% and 44% for predicting no change", "least_change_taken_as_resolved": "22%"}, "refractive index": {"bar": "missed, with an error in a change of 11%, against a bar of 3.5% and 22% for predicting no change", "least_change_taken_as_resolved": "13%"}, "mean bond length": {"bar": "missed, with an error in a change of 2.7% among films, against a bar of 2% and 22% for predicting no change", "least_change_taken_as_resolved": "4%"}, "mean coordination number": {"bar": "missed, with an error in a change of 13% (15% among films), against a bar of 10% and 69% for predicting no change", "least_change_taken_as_resolved": "17%"}}, "failed": {"Tauc gap, between like materials": "an error in a change of 29%, against a bar of 9% and 24% for predicting no change"}}, "atoms_in_the_cell": {"Ge": 13, "Sb": 48, "Se": 37}, "density_g_per_cm3": 5.299, "youngs_modulus_gpa": 25.593, "mean_coordination": 2.857, "mean_bond_length_angstrom": 2.682, "formation_energy_ev_per_atom": -0.051, "bulk_modulus_gpa": 18.497, "shear_modulus_gpa": 10.081, "failures": [], "structure_from_the_learned_potential": {"cubic_cell_side_angstrom": 14.262, "positions_angstrom": {"Ge": [[0.012, 13.122, 9.659], [10.574, 13.945, 5.565], [11.618, 10.784, 3.881], [7.403, 11.584, 1.893], [8.612, 9.269, 13.723], [9.523, 5.23, 4.201], [9.497, 10.367, 2.726], [13.869, 13.939, 4.615], [6.834, 7.482, 11.462], [1.72, 13.25, 7.942], [0.276, 5.488, 9.879], [4.364, 0.248, 6.355], [11.529, 7.064, 10.411]], "Sb": [[6.266, 12.149, 4.29], [11.72, 12.231, 13.459], [11.359, 0.642, 12.403], [4.443, 7.413, 12.582], [1.461, 13.756, 1.015], [5.233, 0.877, 2.541], [8.639, 6.519, 7.677], [3.581, 3.202, 2.0], [5.848, 12.761, 7.726], [6.64, 14.233, 10.077], [0.872, 8.668, 0.436], [3.43, 10.119, 6.206], [4.081, 13.546, 11.189], [0.737, 10.552, 2.629], [12.755, 10.881, 7.888], [5.673, 11.357, 12.158], [11.413, 10.645, 11.081], [5.728, 6.379, 3.834], [3.684, 11.949, 0.71], [13.419, 8.781, 4.303], [7.692, 10.317, 6.009], [12.856, 7.284, 1.807], [1.864, 6.834, 3.833], [1.05, 2.988, 6.069], [11.718, 4.291, 6.691], [6.275, 9.581, 9.923], [3.579, 10.146, 3.097], [2.004, 5.09, 13.701], [0.19, 4.962, 2.458], [0.356, 12.325, 13.046], [7.565, 3.491, 10.854], [2.929, 1.575, 13.854], [11.48, 3.571, 1.226], [7.49, 0.642, 4.565], [3.91, 4.718, 11.605], [5.848, 4.945, 1.317], [6.185, 13.479, 0.255], [12.496, 12.913, 2.557], [3.016, 10.383, 12.665], [11.178, 4.537, 11.367], [3.367, 7.681, 1.563], [3.525, 11.63, 8.969], [0.589, 11.859, 5.994], [3.654, 6.44, 7.566], [8.962, 3.376, 14.112], [1.259, 1.486, 3.65], [3.226, 13.658, 4.066], [3.499, 4.856, 5.06]], "Se": [[8.817, 0.369, 6.918], [7.545, 3.054, 1.973], [10.536, 3.158, 4.66], [6.625, 5.74, 9.794], [1.852, 8.259, 7.064], [13.214, 7.052, 8.682], [13.216, 3.521, 10.124], [8.669, 7.04, 12.881], [10.689, 11.545, 5.971], [10.232, 14.127, 3.214], [6.215, 2.316, 9.021], [7.378, 4.913, 5.197], [12.015, 13.168, 8.949], [9.83, 6.071, 2.096], [12.53, 0.906, 6.144], [13.894, 5.032, 5.04], [9.619, 4.277, 8.452], [2.043, 4.608, 8.57], [10.746, 6.641, 5.822], [8.854, 0.892, 13.299], [0.948, 6.67, 11.828], [5.621, 8.728, 6.538], [2.688, 1.156, 7.823], [6.646, 9.506, 0.81], [3.915, 8.378, 10.175], [5.756, 3.265, 12.731], [0.191, 10.779, 10.106], [12.477, 1.222, 0.371], [0.743, 2.909, 13.424], [8.814, 10.91, 12.017], [12.381, 5.186, 13.628], [5.655, 2.125, 5.742], [12.138, 8.455, 12.244], [10.511, 9.353, 0.842], [8.425, 8.69, 4.087], [9.796, 8.237, 9.288], [0.344, 0.2, 11.553]]}}, "structure_relaxed_by_dft": {"cubic_cell_side_angstrom": 14.491, "positions_angstrom": {"Ge": [[0.118, 13.243, 9.835], [10.776, 14.055, 5.624], [11.76, 10.881, 3.913], [7.376, 11.666, 1.979], [8.692, 9.339, 13.956], [9.553, 5.358, 4.238], [9.574, 10.541, 2.744], [14.13, 14.087, 4.753], [6.901, 7.481, 11.605], [1.838, 13.449, 8.112], [0.319, 5.733, 10.083], [4.471, 0.296, 6.449], [11.742, 7.285, 10.631]], "Sb": [[6.332, 12.251, 4.446], [11.76, 12.63, 13.707], [11.471, 0.849, 12.604], [4.473, 7.351, 12.636], [1.33, 14.032, 0.962], [5.327, 0.807, 2.619], [8.83, 6.614, 7.863], [3.64, 3.012, 1.967], [5.959, 12.964, 7.757], [6.944, 14.279, 10.173], [0.883, 8.864, 0.489], [3.625, 10.303, 6.324], [4.37, 13.717, 11.324], [0.693, 10.782, 2.706], [13.161, 10.957, 8.014], [5.692, 11.446, 12.53], [11.441, 10.894, 11.392], [5.76, 6.505, 3.811], [3.557, 12.19, 0.669], [13.689, 8.912, 4.35], [7.839, 10.449, 6.144], [13.125, 7.46, 1.857], [1.87, 6.972, 3.895], [1.134, 3.15, 5.989], [11.823, 4.368, 6.678], [6.466, 9.743, 10.239], [3.567, 10.522, 3.202], [2.133, 5.091, 13.73], [0.322, 5.167, 2.3], [0.151, 12.477, 13.299], [7.79, 3.517, 11.123], [2.853, 1.57, 13.977], [11.693, 3.671, 1.283], [7.628, 0.548, 4.64], [4.031, 4.628, 11.581], [5.865, 4.913, 1.381], [6.101, 13.605, 0.324], [12.709, 13.045, 2.695], [3.057, 10.464, 12.928], [11.453, 4.727, 11.603], [3.414, 8.022, 1.685], [3.698, 11.845, 9.118], [0.733, 12.029, 6.152], [3.722, 6.654, 7.71], [9.122, 3.673, 0.007], [1.263, 1.489, 3.714], [3.281, 13.954, 4.156], [3.553, 5.037, 5.189]], "Se": [[9.003, 0.285, 6.96], [7.622, 3.069, 2.015], [10.463, 3.232, 4.769], [6.826, 5.75, 9.891], [1.96, 8.479, 7.13], [13.45, 7.311, 8.943], [13.5, 3.76, 10.352], [8.692, 7.098, 13.121], [10.917, 11.663, 6.058], [10.419, 14.293, 3.278], [6.63, 2.184, 9.228], [7.415, 5.128, 5.266], [12.371, 13.245, 9.028], [9.829, 6.177, 2.115], [12.679, 0.861, 6.18], [13.998, 4.866, 4.802], [9.906, 4.411, 8.606], [1.942, 4.886, 8.608], [10.902, 6.712, 5.849], [8.962, 1.24, 13.38], [0.958, 6.82, 12.116], [5.784, 8.842, 6.803], [2.746, 1.158, 7.89], [6.713, 9.59, 0.818], [4.017, 8.565, 10.341], [5.873, 3.33, 12.892], [0.318, 10.883, 10.177], [12.543, 1.327, 0.403], [0.685, 2.971, 13.673], [8.852, 10.906, 12.144], [12.596, 5.297, 13.897], [5.881, 2.114, 5.873], [12.264, 8.689, 12.494], [10.588, 9.489, 0.85], [8.499, 8.864, 4.165], [9.975, 8.373, 9.463], [0.386, 0.081, 11.762]]}}, "run_times": ["melt and quench on a learned NEP in LAMMPS, and an anneal on PET-MAD-S 1.6, 6 runs (98 to 102 atoms): 952 to 1,111 s each on 4 vCPUs (AMD EPYC).", "r²SCAN+rVV10 relaxation in VASP, 6 runs (98 to 102 atoms): 585 to 1,316 s each on 16 vCPUs (AMD EPYC, Intel Xeon).", "r²SCAN response to a field in VASP, 2 runs (98 to 102 atoms): 1,867 to 3,390 s each on 16 vCPUs (Intel Xeon).", "r²SCAN+rVV10 force constants in VASP, with no result: 378 s on 16 vCPUs (AMD EPYC).", "r²SCAN+rVV10 elastic constants in VASP, 6 runs (98 to 102 atoms): 629 to 1,150 s each on 16 vCPUs (AMD EPYC, Intel Xeon).", "HSE06 levels in VASP, 4 runs (98 to 102 atoms): 130 to 201 s each on 16 vCPUs (AMD EPYC, Intel Xeon).", "r²SCAN optical spectrum in VASP, 4 runs (98 to 102 atoms): 354 to 620 s each on 16 vCPUs (AMD EPYC, Intel Xeon).", "r²SCAN+rVV10 force constants in VASP (102 atoms): 868 s on 16 vCPUs (AMD EPYC).", "r²SCAN response to a field in VASP, with no result, 2 runs: 109 to 127 s each on 16 vCPUs (AMD EPYC)."]}